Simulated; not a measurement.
{"what": "the O 1s, Si 2p and N 1s XPS lines at a defect", "defect": "a dangling bond on Si, backed by two N and one O", "passivant": "O", "place": "1.9 Å into the amorphous Si₄O₅N₂ from interface 1, Si(001) under Si₄O₅N₂", "stack": "Si₄O₅N₂ on Si(001)", "series": ["XPS lines: O on the dangling bonds in a stack of Si₄O₅N₂ on Si(001)"], "model": "The clean cell has 236 atoms and is 11.5 × 11.5 Å in the plane. It repeats 18 Å of Si and 11 Å of amorphous Si₄O₅N₂, with no vacuum. In the plane the Si has r²SCAN's lattice constant (a = 5.444 Å). The film is one small, fully bonded network of about 2.4 g/cm³, which stands in for the glass. The channel's atoms with one, two and three bonds to O or N number 4, 4 and 1 at interface 1, and 4, 5 and 3 at interface 2. The cell is one of 48 networks that were annealed by switching bonds under a model of springs, with six H atoms on chosen sorts of site. The learned potential PET-MAD relaxed the lowest, and r²SCAN chose among eight for a low energy, a clean gap, a small field in the channel and a usual density. The cell was aged until 47 anneals and pushes with PET-MAD proposed nothing that r²SCAN put 0.01 eV lower. r²SCAN then relaxed its atoms and its period. A real interface has many local structures, and this is only one.", "method": "XPS binding energies by ΔSCF in VASP 6.6.1, with plane waves to 420 eV and PAW potentials, in the screened hybrid HSE06, the meta-GGA r²SCAN and the GGA PBEsol, each self-consistent. A binding energy is the total energy with one core electron taken from one atom, less the ground state's, with the atoms held. The valence electrons relax about the hole. The hole is spherical and has no spin, and the other core electrons are frozen, so there are no multiplets, spin–orbit splittings, satellites or widths. The structures were relaxed beforehand in our DFT code's HSE06. The runs have the one k-point (¼, ¼, ¼). The electron leaves the cell, and the hole's periodic images are removed by this study's own solution of Komsa and Pasquarello's model, with the layers' calculated optical permittivities. That leaves a lone hole at its nearest interface, with the thick layer on each side going on for ever, and with any layer of under 8.5 Å between them as it is. No layer has free carriers. The defect has the lowest form that a search found near its site, from starts that were built by rule or proposed by learned potentials. It's named as it was built, and its bonds show what it became. Only a few of the added and near atoms have a hole. Most near ones were picked for a bond to an added atom or for the largest change of their potential in our DFT code, so they aren't typical. Each charge has the spin that a search for lower electronic states found in our DFT code, and keeps it with the hole. Of the charges that stayed at the defect, those given are up to three that HSE06 has lowest as the Fermi level crosses the gap of Si, with the one at its top, and the neutral one of a bare O vacancy. None under −4 was tried, and those over +4 only for some impurities and added protons. The defect's own images are removed by that model too, with static permittivities, and its cell is lined up with the clean stack at the far atoms. The PAW files are H, N, O and Si_GW. VASP's warning from BRMIX comes once, as a charged cell's run starts from neutral atoms' densities, and is harmless there. Where mixing didn't settle, a run went on by direct minimisation, and any error from FEXCP is that first try's.", "known_errors": "Against measurements, this study's HSE06 values (r²SCAN's at metals) were off on average by 0.32 eV (28.4%) in 55 shifts of atoms at interfaces or defects (with the right sign in 50 of the 51 of 0.3 eV or more), 0.33 eV (12.1%) in 16 shifts between layers (with the right sign in 16 of the 16 of 0.3 eV or more) and 0.42 eV (42% of a typical shift of 1 eV) in 38 lines counted from another element's or from a metal's Fermi level. Our marks are 25% with nine right signs in ten for each of the first two groups, and 0.5 eV for the third. By those, the first misses. Without GeO₂'s values, whose miss led us to change Ge's PAW file, the first group was 0.29 eV (26.6%) off, and the first misses. 49 more measured values have no calculated one. A measured peak's assignment to a bonding is itself often inferred, and some were measured on another shell, as Ga's and Ge's 3d. Of the shifts in the first two groups, O's 12 were 0.50 eV (32.1%) off; Si's 36 were 0.20 eV (10.8%) off. As a test of the frozen core, HSE06's shifts between gas molecules were set against all-electron ΔSCF in PySCF: O 1s was, on average over 15 shifts, 0.02 eV (1%) off; Si 2p was, on average over 5 shifts, 0.26 eV (12%) too large; N 1s was, on average over 5 shifts, 0.07 eV (2%) off. In r²SCAN, a cell of twice the area moved six shifts in three clean stacks by up to 0.04 eV (4% of a shift of 1 eV), and a 4 × 4 mesh of k-points by up to 0.01. A shift between two layers includes this model's interface dipole. Its error can only be judged from the band offsets, which have the functional's own error too. Over this study's defects the size checks average 0.02, 0.03 and 0.07 eV at charges 0, ±1 and ±2 (about 9, 3 and 6% of the initial-state changes), though far-reaching forms have none. At ±3 and ±4, where few have one, the correction for the defect's images averages 0.4 eV (25%). No higher charge has one, so those are the least sure. ", "conventions": "A shift is positive where the binding energy is higher, and counts from a layer's mean line in the clean stack: O 1s and N 1s from that of the amorphous Si₄O₅N₂ and Si 2p from that of the Si. A mean line is that of the layer's regular inner atoms, with their mean initial state and the mean screening of up to three of them. A shift's initial-state part is that of the core's Kohn–Sham level in the ground state, and its final-state part is the rest, which comes from how the hole is screened. Each binding energy is calculated as a difference from the same line in a gas, and put on an absolute scale by the measured O 1s at 539.9 eV in H₂O (as given in Huang, J. Chem. Theory Comput., 20, 7990, 2024), Si 2p at 107.3 eV in SiH₄ (as given in Ozaki, arXiv:1607.05544, 2016) and N 1s at 405.56 eV in NH₃ (as given in Huang, J. Chem. Theory Comput., 20, 7990, 2024). A shift uses no measured value. The valence edge of Si is its bulk's, at the layer's middle in the clean stack, in each functional's own bands, and a crystal's includes spin–orbit coupling. Its distance from this cell's last filled level is our DFT code's, with r²SCAN's for PBEsol. A measurement from the Fermi level is higher by that level's height over the edge. An IAO charge is an atom's charge in our DFT code's intrinsic atomic orbitals, in HSE06, without the hole. Atoms keep their numbers in the clean stack. A depth counts from the plane that divides two layers, which an interface's own atoms can lie on either side of. Both interfaces are Si(001) under Si₄O₅N₂. Added atoms follow the last. A change is an atom's binding energy with the defect, less its own in the clean stack. Places in Å count from the defect's centre, with z across the layers.", "mean_lines_of_the_clean_stack": [{"line": "Si 2p", "layer": "Si", "inner_atoms": 81, "of_which_a_hole_counts_in_the_mean": 1, "shift_eV": "the zero", "Si 2p binding energy from the valence edge of Si, eV": {"HSE06": 99.16, "r²SCAN": 99.3, "PBEsol": 99.62}, "standard_deviation_of_their_initial_state_shifts_in_PBEsol_eV": 0.12, "slope_of_the_layer's_initial_state_shifts_along_z_in_PBEsol_eV_per_nm": 0.03, "part of the line that is screening by the other layers, in the continuum model, eV": 0.02}, {"line": "Si 2p", "layer": "amorphous Si₄O₅N₂", "inner_atoms": 14, "of_which_a_hole_counts_in_the_mean": 3, "shift_eV": {"HSE06": 3.64, "r²SCAN": 3.76, "PBEsol": 3.39}, "Si 2p binding energy from the valence edge of Si, eV": {"HSE06": 102.8, "r²SCAN": 103.06, "PBEsol": 103.01}, "standard_deviation_of_their_initial_state_shifts_in_PBEsol_eV": 0.24, "slope_of_the_layer's_initial_state_shifts_along_z_in_PBEsol_eV_per_nm": -0.26, "part of the line that is screening by the other layers, in the continuum model, eV": -0.2}, {"line": "O 1s", "layer": "amorphous Si₄O₅N₂", "inner_atoms": 17, "of_which_a_hole_counts_in_the_mean": 3, "shift_eV": "the zero", "O 1s binding energy from the valence edge of Si, eV": {"HSE06": 532.01, "r²SCAN": 532.35, "PBEsol": 532.5}, "standard_deviation_of_their_initial_state_shifts_in_PBEsol_eV": 0.14, "slope_of_the_layer's_initial_state_shifts_along_z_in_PBEsol_eV_per_nm": -0.26, "part of the line that is screening by the other layers, in the continuum model, eV": -0.19}, {"line": "N 1s", "layer": "amorphous Si₄O₅N₂", "inner_atoms": 5, "of_which_a_hole_counts_in_the_mean": 3, "shift_eV": "the zero", "N 1s binding energy from the valence edge of Si, eV": {"HSE06": 397.67, "r²SCAN": 397.91, "PBEsol": 398.19}, "standard_deviation_of_their_initial_state_shifts_in_PBEsol_eV": 0.24, "slope_of_the_layer's_initial_state_shifts_along_z_in_PBEsol_eV_per_nm": -0.26, "part of the line that is screening by the other layers, in the continuum model, eV": -0.27}], "the_same_atoms_in_the_clean_stack": [{"atom": "Si149", "place": "1.9 Å into the amorphous Si₄O₅N₂ from interface 1", "bonds_angstrom": {"H150": 1.465, "O197": 1.624, "N126": 1.738, "N128": 1.777}, "iao_charge": 1.38, "Si 2p shift, eV": {"HSE06": 2.69, "r²SCAN": 2.79, "PBEsol": 2.48}, "parts_of_PBEsol's_shift_eV": {"initial_state": 0.93, "final_state": 1.55}}, {"atom": "N124", "place": "3.9 Å into the amorphous Si₄O₅N₂ from interface 2", "bonds_angstrom": {"Si161": 1.713, "Si158": 1.737, "Si151": 1.792}, "bond_angles_degrees": [110, 115, 125], "iao_charge": -1.14, "N 1s shift, eV": {"HSE06": -0.12, "r²SCAN": -0.12, "PBEsol": -0.13}, "parts_of_PBEsol's_shift_eV": {"initial_state": 0.07, "final_state": -0.2}}], "with_the_defect": [{"charge": "−1", "net_spin_moment_mu_B": 0, "Fermi levels at which our DFT code's HSE06 has it lowest of the charges that stayed at the defect, in eV over the valence edge of Si where that layer comes nearest, in a gap of 1.13 eV": [0.0, 1.13], "place": "2.7 Å into the amorphous Si₄O₅N₂ from interface 1", "new_bonds_angstrom": {"Si149–O237": 1.58, "Si161–O237": 1.78}, "atoms_with_a_hole": [{"atom": "O237", "which": "added", "place": "3.3 Å into the amorphous Si₄O₅N₂ from interface 1", "bonds_angstrom": {"Si149": 1.579, "Si161": 1.784}, "bond_angles_degrees": [127], "iao_charge": -0.94, "O 1s shift, eV": {"HSE06": -2.31, "r²SCAN": -2.31, "PBEsol": -2.16}, "parts_of_PBEsol's_shift_eV": {"initial_state": -1.91, "final_state": -0.25}}, {"atom": "Si149", "which": "bonded to the added O", "place": "2.0 Å into the amorphous Si₄O₅N₂ from interface 1", "bonds_angstrom": {"O237": 1.579, "O197": 1.64, "N126": 1.737, "N128": 1.774}, "iao_charge": 1.66, "Si 2p shift, eV": {"HSE06": 2.24, "r²SCAN": 2.36, "PBEsol": 2.07}, "parts_of_PBEsol's_shift_eV": {"initial_state": 0.43, "final_state": 1.64}, "change_eV": {"HSE06": -0.45, "r²SCAN": -0.43, "PBEsol": -0.41}, "parts_of_PBEsol's_change_eV": {"initial_state": -0.51, "final_state": 0.1}}, {"atom": "N124", "which": "4.2 Å from the defect's centre", "place": "4.1 Å into the amorphous Si₄O₅N₂ from interface 2", "bonds_angstrom": {"Si158": 1.708, "Si151": 1.755, "Si161": 1.933}, "bond_angles_degrees": [108, 122, 125], "iao_charge": -1.12, "N 1s shift, eV": {"HSE06": -1.75, "r²SCAN": -1.74, "PBEsol": -1.64}, "parts_of_PBEsol's_shift_eV": {"initial_state": -1.24, "final_state": -0.4}, "change_eV": {"HSE06": -1.63, "r²SCAN": -1.61, "PBEsol": -1.51}, "parts_of_PBEsol's_change_eV": {"initial_state": -1.3, "final_state": -0.21}}], "near_atoms_angstrom": {"O237": [-0.41, 0.0, 0.67], "Si149": [0.41, 0.0, -0.67], "N126": [1.06, 1.62, -0.75], "O197": [-0.53, -0.21, -2.0], "N128": [1.75, -1.15, -0.48], "Si161": [0.16, 0.48, 2.29], "O196": [1.42, -0.61, 2.12], "Si175": [0.24, 2.6, 0.39], "O218": [0.48, 2.07, 1.89], "Si179": [2.26, -1.53, 1.11], "O215": [-1.36, 2.65, 0.09], "O190": [-1.4, 0.25, 2.75], "Si165": [2.65, 1.82, -1.27], "Si178": [2.94, -1.11, -1.68], "Si111": [-1.0, -0.34, -3.57], "N131": [3.03, 0.49, -2.26], "O223": [-3.36, 1.52, -1.12], "N124": [0.81, 0.56, 4.11], "N136": [2.51, -1.72, -3.21]}, "PBEsol's initial-state changes of the near atoms' lines, with no hole, eV": {"Si149 2p": -0.51, "N126 1s": -0.66, "O197 1s": -0.26, "N128 1s": -0.42, "Si161 2p": -0.73, "O196 1s": -1.08, "Si175 2p": -0.72, "O218 1s": -1.17, "Si179 2p": -0.74, "O215 1s": -0.6, "O190 1s": -1.31, "Si165 2p": -0.45, "Si178 2p": -0.29, "Si111 2p": -0.09, "N131 1s": -0.35, "O223 1s": -0.28, "N124 1s": -1.3, "N136 1s": -0.2}}], "agreement_of_the_functionals_on_the_changes": {"margin": 0.1, "all methods": {"on_each_atom's_sign": {"agree": 2, "disagree": 0}, "on_each_pair's_order": {"agree": 1, "disagree": 0}}, "r²SCAN against HSE06": {"on_each_atom's_sign": {"agree": 2, "disagree": 0}, "on_each_pair's_order": {"agree": 1, "disagree": 0}, "mean_difference": 0.02, "mean_absolute_difference_as_percent_of_the_mean_size": 1.9, "mean_absolute_difference_in_changes_between_atoms_as_percent_of_their_mean_size": 0.0}, "PBEsol against HSE06": {"on_each_atom's_sign": {"agree": 2, "disagree": 0}, "on_each_pair's_order": {"agree": 1, "disagree": 0}, "mean_difference": 0.08, "mean_absolute_difference_as_percent_of_the_mean_size": 7.7, "mean_absolute_difference_in_changes_between_atoms_as_percent_of_their_mean_size": 6.8}}, "median minutes for one hole on 32 CPUs, with each functional starting from the last one's orbitals": {"PBEsol": 2.6, "r²SCAN": 3.7, "HSE06": 15.6}, "run_times": ["single points of the ground state in VASP, in PBEsol, then r²SCAN, then HSE06, 2 runs (236 atoms): 1,506 to 1,782 s each on 32 vCPUs (AMD EPYC, Intel Xeon).", "single points with a core hole in VASP, in PBEsol, then r²SCAN, then HSE06, 15 runs (236 atoms): 923 to 2,112 s each on 32 vCPUs (AMD EPYC, Intel Xeon)."]}